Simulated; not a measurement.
{"material": "Cu(001) on RuSi(110) (caesium chloride structure)", "family": "metal films on silicides and a germanide", "design": {"metal": "Cu(001)", "substrate": "RuSi(110)"}, "interface": "Cu(001) on RuSi(110) (caesium chloride structure)", "metal_structure": "fcc", "model": "A clean film on a clean face, at 0 K. It is strained to a common cell with at least six of its atoms to a layer, and never to a smaller one or a multiple of that, even where the two lattices match, so it usually meets the face at many different sites. The work of adhesion is the work to part them, or twice the metal's surface energy if that is less. The contact angle follows from it by the Young–Dupré equation.", "method": "r²SCAN+rVV10 with PAW at 450 eV, in the DFT code. The learned potential PET-MAD searched for the face's reconstruction and the film's placing, and DFT relaxed the lowest that it found, with the ceramic's lower half held and the film's outer layers rigid. There is no dipole correction. Each material's crystal and surface energy, and an insulator's band edges, were calculated once beforehand, and aren't among this design's timed runs.", "check_against_measurements": {"summary": "No measurement of wetting was found for these crystals, so the values are unchecked. On insulating oxides and halides, the same method's changes were 0.73 J/m² off, against 0.84 for predicting none.", "properties": {}}, "work_of_adhesion_J_per_m2": 3.14, "work_to_part_J_per_m2": 3.14, "work_to_part_before_sides_relax_J_per_m2": 3.33, "work_to_part_by_PET_MAD_J_per_m2": 2.73, "given_back_as_sides_relax_J_per_m2": {"film": 0.12, "ceramic": 0.07}, "contact_angle_degrees": 56, "metal_surface_energy_J_per_m2": 2.02, "ceramic_surface_energy_mean_of_both_faces_J_per_m2": 2.08, "first_layer_above_highest_ceramic_atom_angstrom": 2.06, "first_layer_to_nearest_ceramic_atom": {"Cu–Si": {"least_angstrom": 2.31, "mean_angstrom": 2.53, "film_atoms": 11, "film_atoms_near_the_least": 8, "near_means_within_angstrom": 0.35}, "Cu–Ru": {"least_angstrom": 2.5, "mean_angstrom": 2.65, "film_atoms": 11, "film_atoms_near_the_least": 10, "near_means_within_angstrom": 0.35}}, "in_the_top_angstrom_of_a_cell_of_the_bare_face": "1 Si and 1 Ru", "area_angstrom2": 71.8, "film_principal_strains": [0.0447, -0.015], "angle_as_laid_between_film_shortest_in_plane_bond_and_face_shortest_repeat_degrees": 25.2, "k_mesh": [5, 2, 1], "crystals": ["RuSi is indexed in Pm-3m, with a = 2.908 Å, as DFT relaxed it. It started from the Materials Project's entry mp-381, which PET-MAD relaxed first."], "structure_relaxed_by_PET_MAD": {"cell_angstrom": [[0.0, -5.816, 0.0], [12.338, -2.908, 0.0], [0.0, 0.0, 24.702]], "elements": ["Si", "Si", "Si", "Si", "Si", "Si", "Ru", "Ru", "Ru", "Ru", "Ru", "Ru", "Si", "Si", "Si", "Si", "Si", "Si", "Ru", "Ru", "Ru", "Ru", "Ru", "Ru", "Si", "Si", "Si", "Si", "Si", "Si", "Ru", "Ru", "Ru", "Ru", "Ru", "Ru", "Si", "Si", "Si", "Si", "Si", "Si", "Ru", "Ru", "Ru", "Ru", "Ru", "Ru", "Cu", "Cu", "Cu", "Cu", "Cu", "Cu", "Cu", "Cu", "Cu", "Cu", "Cu", "Cu", "Cu", "Cu", "Cu", "Cu", "Cu", "Cu", "Cu", "Cu", "Cu", "Cu", "Cu", "Cu", "Cu", "Cu", "Cu", "Cu", "Cu", "Cu", "Cu", "Cu", "Cu", "Cu", "Cu", "Cu", "Cu", "Cu", "Cu", "Cu", "Cu", "Cu", "Cu", "Cu"], "positions_angstrom": [[6.172, -4.359, 5.5], [2.059, -4.359, 5.5], [6.172, -7.267, 5.5], [2.059, -1.45, 5.5], [10.284, -4.359, 5.5], [10.284, -7.267, 5.5], [8.226, -5.818, 5.63], [4.114, -5.818, 5.63], [8.226, -2.909, 5.63], [4.114, -2.909, 5.63], [0.001, -2.909, 5.63], [0.001, -0.001, 5.63], [8.225, -4.362, 7.602], [4.113, -4.362, 7.602], [8.225, -7.27, 7.602], [4.113, -1.454, 7.602], [0.0, -1.454, 7.602], [0.0, -4.362, 7.602], [6.169, -5.816, 7.602], [2.056, -5.816, 7.602], [6.169, -2.908, 7.602], [2.056, -2.908, 7.602], [10.282, -5.816, 7.602], [10.282, -2.908, 7.602], [6.181, -4.304, 9.693], [2.047, -4.415, 9.663], [6.178, -1.397, 9.663], [2.043, -1.513, 9.692], [10.282, -4.361, 9.695], [10.282, -7.272, 9.717], [8.239, -5.797, 9.655], [4.112, -5.813, 9.613], [8.229, -2.891, 9.618], [4.113, -2.904, 9.616], [-0.003, -2.922, 9.615], [-0.015, -0.015, 9.653], [8.157, -4.346, 11.772], [4.186, -4.286, 11.653], [8.274, -7.15, 11.781], [4.043, -1.521, 11.659], [0.073, -1.473, 11.76], [-0.041, -4.488, 11.792], [6.147, -5.693, 11.646], [2.08, -5.934, 11.641], [6.206, -2.741, 11.643], [2.023, -3.07, 11.644], [10.355, -5.809, 11.69], [10.215, -2.921, 11.697], [2.495, -7.762, 13.856], [1.148, -5.525, 13.941], [0.201, -8.953, 13.751], [5.774, -9.679, 13.862], [4.868, -7.026, 13.802], [3.416, -10.443, 13.806], [9.225, -10.717, 13.877], [8.063, -8.493, 13.745], [7.136, -11.924, 13.924], [11.39, -9.628, 13.874], [10.303, -13.083, 13.892], [1.861, -9.676, 15.61], [0.764, -7.353, 15.65], [-0.392, -4.976, 15.69], [5.263, -11.175, 15.654], [4.139, -8.723, 15.591], [3.017, -6.279, 15.659], [8.666, -12.468, 15.687], [7.511, -10.093, 15.649], [6.419, -7.768, 15.612], [10.888, -11.362, 15.647], [9.725, -8.989, 15.645], [2.457, -8.061, 17.422], [1.335, -5.682, 17.422], [0.213, -9.119, 17.422], [5.822, -9.383, 17.422], [4.7, -7.004, 17.422], [3.578, -10.441, 17.422], [9.186, -10.705, 17.422], [8.065, -8.326, 17.422], [6.943, -11.763, 17.422], [11.43, -9.648, 17.422], [10.308, -13.084, 17.422], [1.896, -9.78, 19.202], [0.774, -7.4, 19.202], [-0.348, -5.021, 19.202], [5.261, -11.102, 19.202], [4.139, -8.722, 19.202], [3.017, -6.343, 19.202], [8.626, -12.424, 19.202], [7.504, -10.044, 19.202], [6.382, -7.665, 19.202], [10.869, -11.366, 19.202], [9.747, -8.987, 19.202]]}, "structure_relaxed_by_DFT": {"cell_angstrom": [[0.0, -5.816, 0.0], [12.338, -2.908, 0.0], [0.0, 0.0, 24.702]], "elements": ["Si", "Si", "Si", "Si", "Si", "Si", "Ru", "Ru", "Ru", "Ru", "Ru", "Ru", "Si", "Si", "Si", "Si", "Si", "Si", "Ru", "Ru", "Ru", "Ru", "Ru", "Ru", "Si", "Si", "Si", "Si", "Si", "Si", "Ru", "Ru", "Ru", "Ru", "Ru", "Ru", "Si", "Si", "Si", "Si", "Si", "Si", "Ru", "Ru", "Ru", "Ru", "Ru", "Ru", "Cu", "Cu", "Cu", "Cu", "Cu", "Cu", "Cu", "Cu", "Cu", "Cu", "Cu", "Cu", "Cu", "Cu", "Cu", "Cu", "Cu", "Cu", "Cu", "Cu", "Cu", "Cu", "Cu", "Cu", "Cu", "Cu", "Cu", "Cu", "Cu", "Cu", "Cu", "Cu", "Cu", "Cu", "Cu", "Cu", "Cu", "Cu", "Cu", "Cu", "Cu", "Cu", "Cu", "Cu"], "positions_angstrom": [[6.172, -4.359, 5.5], [2.059, -4.359, 5.5], [6.172, -7.267, 5.5], [2.059, -1.45, 5.5], [10.284, -4.359, 5.5], [10.284, -7.267, 5.5], [8.226, -5.818, 5.63], [4.114, -5.818, 5.63], [8.226, -2.909, 5.63], [4.114, -2.909, 5.63], [0.001, -2.909, 5.63], [0.001, -0.001, 5.63], [8.225, -4.362, 7.602], [4.113, -4.362, 7.602], [8.225, -7.27, 7.602], [4.113, -1.454, 7.602], [0.0, -1.454, 7.602], [0.0, -4.362, 7.602], [6.169, -5.816, 7.602], [2.056, -5.816, 7.602], [6.169, -2.908, 7.602], [2.056, -2.908, 7.602], [10.282, -5.816, 7.602], [10.282, -2.908, 7.602], [6.185, -4.309, 9.649], [2.047, -4.406, 9.633], [6.181, -1.407, 9.634], [2.043, -1.505, 9.648], [10.283, -4.362, 9.662], [10.283, -7.27, 9.671], [8.246, -5.796, 9.649], [4.114, -5.815, 9.6], [8.234, -2.891, 9.598], [4.114, -2.906, 9.63], [-0.006, -2.923, 9.597], [-0.019, -0.017, 9.649], [8.169, -4.359, 11.749], [4.165, -4.313, 11.649], [8.255, -7.148, 11.751], [4.064, -1.5, 11.656], [0.062, -1.46, 11.739], [-0.026, -4.487, 11.76], [6.144, -5.724, 11.608], [2.085, -5.904, 11.605], [6.222, -2.774, 11.614], [2.008, -3.038, 11.612], [10.36, -5.809, 11.664], [10.208, -2.917, 11.665], [2.504, -7.799, 13.839], [1.133, -5.534, 13.886], [0.188, -8.93, 13.701], [5.762, -9.649, 13.843], [4.858, -6.993, 13.8], [3.417, -10.475, 13.802], [9.228, -10.732, 13.85], [8.069, -8.51, 13.7], [7.133, -11.908, 13.879], [11.374, -9.613, 13.846], [10.301, -13.084, 13.87], [1.849, -9.682, 15.552], [0.762, -7.355, 15.598], [-0.394, -4.982, 15.64], [5.262, -11.165, 15.612], [4.134, -8.726, 15.557], [3.007, -6.29, 15.615], [8.66, -12.462, 15.638], [7.504, -10.091, 15.6], [6.421, -7.764, 15.555], [10.89, -11.365, 15.592], [9.714, -8.987, 15.592], [2.452, -8.062, 17.35], [1.331, -5.683, 17.35], [0.209, -9.12, 17.35], [5.817, -9.384, 17.35], [4.696, -7.005, 17.35], [3.574, -10.441, 17.35], [9.182, -10.706, 17.35], [8.061, -8.326, 17.35], [6.939, -11.763, 17.35], [11.426, -9.648, 17.35], [10.304, -13.085, 17.35], [1.892, -9.781, 19.13], [0.77, -7.401, 19.13], [-0.352, -5.022, 19.13], [5.257, -11.102, 19.13], [4.135, -8.723, 19.13], [3.013, -6.344, 19.13], [8.622, -12.424, 19.13], [7.5, -10.045, 19.13], [6.378, -7.666, 19.13], [10.865, -11.367, 19.13], [9.743, -8.987, 19.13]]}, "run_times": ["search of a film's placings with PET-MAD (92 atoms): 67 s on 16 vCPUs (AMD EPYC).", "r²SCAN+rVV10 relaxation of a slab, 5 runs (44 to 92 atoms): 55 to 462 s each on 16 vCPUs (AMD EPYC, Intel Xeon)."]}